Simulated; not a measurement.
{"formula": "HfZrO4", "space_group": "Cmmm", "property": "a dopant's or impurity's charge states, levels and formation energy", "of": {"defect": "interstitial Cu"}, "series": ["Guests between the atoms in HfZrO4 (Cmmm)", "Cu between the atoms in different crystals"], "results": {"r²SCAN": {"method": {"name": "r²SCAN supercell at one k-point, searched from several starting structures in PBEsol, corrected for its size, and set against HSE06's band edges, with the energies of the states that are stable or nearly so from a larger supercell of 144 atoms", "program": "VASP 6.6.1 for the supercells and the alignment of the band edges, and our DFT code for the host's permittivities, gap in HSE06 and competing phases, with our own scripts for the search, the relaxations and the size correction", "known_error": "As it's run here, against 10 measured levels of interstitials (all in Si or Ge), this method was 0.08 eV off on average, or 7% of the gap (18% at worst), where guessing mid-gap is 27% off. Any that it didn't find in the gap (2) count as at its edge. That passed our mark. The tests of the method as it's run here weren't blind: the calculation, and our rules for which values count, were refined after results on those cases had been seen, though nothing was fitted to them. Formation energies were checked only for 8 interstitial 3d metals in Si, and were 0.43 eV (16%) from measured ones on average, and mostly too low.", "formation_energies": "They are VASP's, all lowered by 0.03 eV, which is our DFT code's difference from it on single points at a charge of +1, each with its own elements. That is because VASP's PAW files here are lighter. At a charge of +3 the shifted energy still lies about 0.16 eV above our DFT code's."}, "values": {"host_band_gap_in_HSE06_eV": 5.3, "stable_charges": [3, 2, 1], "further_charges_may_be_stable": true, "transition_levels": [{"charges": "+3/+2", "above_valence_band_eV": 0.85, "below_conduction_band_eV": 4.44}, {"charges": "+2/+1", "above_valence_band_eV": 2.18, "below_conduction_band_eV": 3.12}], "formation_energy_with_fermi_level_at_valence_band_top_eV": {"+3": -3.91, "+2": -3.05, "+1": -0.87}, "formation_energy_with_fermi_level_in_mid_gap_eV": 1.78, "growth_for_these_energies": {"favours_the_defect": "most", "chemical_potentials_from_elements_at_0_K_eV": {"Cu": 0.0}, "in_equilibrium_with": ["elemental Cu"]}, "unpaired_electrons": {"+3": null, "+2": 1, "+1": 0}, "capture_of_a_carrier": {"charge_before": 2, "captures": "electron", "zero_phonon_line_eV": 3.12, "relaxation_energy_eV": 1.32, "mean_phonon_energy_meV": null, "huang_rhys_factor": null, "classical_barrier_to_nonradiative_capture_eV": null, "emission_peak_if_radiative_eV": 1.8, "emission_width_at_300_K_eV": null}}, "bader_charges": {"method": "Bader's partition of r²SCAN's density in our DFT code, on VASP's structures and spins, in units of e. They are usually much smaller than formal charges.", "by_the_cell's_charge": {"+3": {"guest": 1.35, "nearest_neighbours": [{"element": "O", "count": 6, "mean_charge": -1.29, "in_the_perfect_crystal": -1.36}]}, "+2": {"guest": 1.1, "nearest_neighbours": [{"element": "O", "count": 6, "mean_charge": -1.34, "in_the_perfect_crystal": -1.36}]}, "+1": {"guest": 0.67, "nearest_neighbours": [{"element": "O", "count": 4, "mean_charge": -1.35, "in_the_perfect_crystal": -1.37}]}}}, "second_code": {"method": "Our DFT code repeated the stable states in r²SCAN as single points on VASP's structures and spins, with its own PAW files and its own energies of the elements. It then searched each for a lower electronic state, with the spin free and the atoms held. The structures, the band edges, any change in a larger supercell and any hydrogen-like estimate are taken from the first calculation, so those aren't checked. For a localised carrier only the closed shell at its structure was repeated, since its energy is taken from that.", "levels_above_valence_band": {"(+3/+2)": {"VASP_eV": 0.85, "dft_eV": 0.94, "difference_as_percent_of_the_gap": 1.6}, "(+2/+1)": {"VASP_eV": 2.18, "dft_eV": 2.26, "difference_as_percent_of_the_gap": 1.5}}, "formation_energy_from_the_elements_in_mid_gap": {"VASP_eV": 1.8, "dft_eV": 1.78, "difference_as_percent": -1.5}, "search_by_charge": {"+3": "It found no state more than 0.05 eV lower.", "+2": "It found no state more than 0.05 eV lower.", "+1": "It found no state more than 0.05 eV lower."}}, "g0w0": {"method": "Our DFT code ran G₀W₀ from r²SCAN, without spin–orbit coupling, on the host's own cell, with a k-mesh of 5×3×3, and on the defect's closed shells, with the supercell's 72 sites and one k-point. A closed shell's quasiparticle gives the level with the atoms held, and our own code corrects that for the cell's size, taking its charge as a point. VASP's energy of the relaxation that follows is added where an electron leaves, and subtracted where one arrives. A level that takes several electrons at once is the mean of its steps. These levels weren't converged in the cell's size or checked against measurements, and a d or f level can depend strongly on the functional from which G₀W₀ starts.", "host's_gap_eV": 5.73, "levels": {"(+2/+1)": {"r²SCAN's_level_as_percent_of_HSE06's_gap": 41, "G₀W₀'s_level_above_its_valence_band_eV": 2.48, "as_percent_of_its_gap": 43, "steps": [{"from_charge": 1, "to_charge": 2, "G₀W₀'s_level_with_the_atoms_held_eV": 1.26, "r²SCAN's_relaxation_energy_eV": 1.23, "change_in_a_larger_supercell_eV": -0.01}]}}}}, "HSE06": {"method": {"name": "HSE06 supercell at one k-point, with the atoms relaxed from where r²SCAN left them after a search in PBEsol, and corrected for its size, with r²SCAN's changes of energy in a larger supercell of 144 atoms", "program": "Our DFT code, after the semilocal runs in VASP 6.6.1, with our own scripts for the search, the relaxations and the size correction", "known_error": "As it's run here, against 9 measured levels of interstitials (all in Si or Ge), this method was 0.13 eV off on average, or 12% of the gap (28% at worst), where guessing mid-gap is 26% off. Any that it didn't find in the gap (2) count as at its edge. That missed our pass mark, since it lacked over a fifth of the levels. It gave no value for 1 more. The tests of the method as it's run here weren't blind: the calculation, and our rules for which values count, were refined after results on those cases had been seen, though nothing was fitted to them."}, "values": {"host_band_gap_eV": 5.36, "stable_charges": null, "transition_levels": [{"charges": "+3/+2", "above_valence_band_eV": 0.5, "below_conduction_band_eV": 4.85}, {"charges": "+2/+1", "above_valence_band_eV": 2.31, "below_conduction_band_eV": 3.05}, {"charges": "+1/0", "above_valence_band_eV": null, "below_conduction_band_eV": null}], "capture_of_a_carrier": {"charge_before": 2, "captures": "electron", "zero_phonon_line_eV": 3.05, "relaxation_energy_eV": 1.41, "mean_phonon_energy_meV": null, "huang_rhys_factor": null, "classical_barrier_to_nonradiative_capture_eV": null, "emission_peak_if_radiative_eV": 1.65, "emission_width_at_300_K_eV": null}}}, "DD-RSH-CAM": {"method": {"name": "DD-RSH-CAM supercell at one k-point, with the atoms relaxed from where r²SCAN left them after a search in PBEsol, and also from where the other hybrid did, and corrected for its size, with r²SCAN's changes of energy in a larger supercell of 144 atoms", "program": "Our DFT code, after the semilocal runs in VASP 6.6.1, with our own scripts for the search, the relaxations and the size correction", "known_error": "As it's run here, against 9 measured levels of interstitials (all in Si or Ge), this method was 0.23 eV off on average, or 20% of the gap (54% at worst), and mostly too high, where guessing mid-gap is 26% off. Any that it didn't find in the gap (2) count as at its edge. That missed our pass mark, since it lacked over a fifth of the levels. It gave no value for 1 more. The tests of the method as it's run here weren't blind: the calculation, and our rules for which values count, were refined after results on those cases had been seen, though nothing was fitted to them."}, "values": {"host_band_gap_eV": 6.52, "stable_charges": null, "transition_levels": [{"charges": "+3/+2", "above_valence_band_eV": 0.87, "below_conduction_band_eV": 5.65}, {"charges": "+2/+1", "above_valence_band_eV": 4.01, "below_conduction_band_eV": 2.51}, {"charges": "+1/0", "above_valence_band_eV": null, "below_conduction_band_eV": null}], "capture_of_a_carrier": {"charge_before": 1, "captures": "hole", "zero_phonon_line_eV": 4.01, "relaxation_energy_eV": 1.57, "mean_phonon_energy_meV": 58, "huang_rhys_factor": null, "classical_barrier_to_nonradiative_capture_eV": 0.94, "emission_peak_if_radiative_eV": 2.44, "emission_width_at_300_K_eV": 0.79}}}}, "agreement": "This defect has no settled list of stable charges in HSE06 or DD-RSH-CAM, so the functionals aren't compared on those, or on whether it has donor or acceptor levels. Of the levels that can be compared, (+2/+1) differs most: r²SCAN, HSE06 and DD-RSH-CAM put it 41%, 43% and 62% of the way up their gaps, and differ by 21% of the gap. Levels that aren't settled in HSE06 and DD-RSH-CAM are left out of this comparison, and may differ more. These results aren't independent: the hybrids start from r²SCAN's structures and spins, or from each other's, and try no other charge, and r²SCAN takes HSE06's band edges. At a charge of +3 the two hybrids ended in different structures. Each tried the other's only where its notes say so, and no value of r²SCAN's comes from either. At a charge of +3 their spins differ, with a net moment of 2 μB in r²SCAN, 0 μB in HSE06 and 2 μB in DD-RSH-CAM.", "formation_energy_from_the_elements_in_mid_gap": {"about": "The guest comes from its element at 0 K, and any atom that it replaces returns to its own, so no compound limits their chemical potentials. The Fermi level is in the middle of HSE06's gap, and each method has its own lowest charge there. The elements have r²SCAN's structures and magnetic orders in each method, but for weak moments and moves worth under 0.05 eV, and any change that r²SCAN found in a larger supercell is added in each. Unless it's noted otherwise, the r²SCAN and rev-vdW-DF2 values are VASP's, shifted by our DFT code's difference from it on single points in r²SCAN. The HSE06 value comes from the same code and supercells as its levels, with no dispersion forces. The rev-vdW-DF2 value comes from single points in VASP on r²SCAN's structures and spins, at each charge within 0.5 eV of the lowest in r²SCAN. HSE06's and rev-vdW-DF2's formation energies haven't been checked against measurements.", "r²SCAN": {"program": "VASP, shifted towards our DFT code", "charge": 1, "energy_eV": 1.78}, "HSE06": {"no_value": "It isn't settled in this method."}, "rev-vdW-DF2": {"program": "VASP, shifted towards our DFT code", "charge": 1, "energy_eV": 1.8}, "agreement": {"on_the_sign": "they agree", "spread_eV": 0.02, "spread_as_percent_of_the_mean_size": 1}}, "explaining_quantities": {"about": "These are for the first supercell, and the charges that came out stable, except those whose energy is only an estimate. Each functional relaxes from the last one's structure, and stops once it's predicted to gain under 8 meV more (16 in r²SCAN, after its first step), so distances may be a few hundredths of an Å off its own minimum, or still the last one's. One k-point can split bonds that should be equal, by as much as 6% for a soft centre in a narrow gap, and so a splitting of that size doesn't show a real distortion. A guest's move off its site may be false too. Orbitals are Kohn–Sham ones at the supercell's one k-point, which misses the band edges, and count from that functional's own valence-band top with no correction for the cell's charge, so they aren't transition levels. The nearest atoms needn't all be bonded.", "host_band_edges_on_r²SCAN's_structure_with_the_mean_potentials_aligned": {"r²SCAN": {"valence_band_top_eV": 0.0, "conduction_band_bottom_eV": 4.17}, "HSE06": {"valence_band_top_eV": -0.7, "conduction_band_bottom_eV": 4.59}}, "host_static_permittivity_in_r²SCAN_principal_values": [27.3, 30.3, 32.2], "r²SCAN": {"moments_and_shares": "within VASP's atomic spheres", "by_charge": {"+3": {"is_settled": false, "nearest_atoms_Å": {"O": [1.89, 1.89, 2.09, 2.09, 2.1, 2.1]}, "largest_move_of_a_host_atom_Å": 0.37, "the_cell's_moment_μB": 2, "moment_on_the_guest_μB": 0.89, "highest_filled_orbital": {"eV": -0.1, "percent_on_the_guest": 21}, "lowest_empty_orbital": {"eV": 0.56, "percent_on_the_guest": 53}}, "+2": {"nearest_atoms_Å": {"O": [1.86, 1.86, 2.2, 2.21, 2.27, 2.27]}, "largest_move_of_a_host_atom_Å": 0.32, "the_cell's_moment_μB": 1, "moment_on_the_guest_μB": 0.6, "highest_filled_orbital": {"eV": 0.44, "percent_on_the_guest": 63}, "lowest_empty_orbital": {"eV": 1.9, "percent_on_the_guest": 66}}, "+1": {"no_atom_moved_in_this_functional": true, "nearest_atoms_Å": {"O": [1.99, 1.99, 1.99, 1.99]}, "largest_move_of_a_host_atom_Å": 0.16, "the_cell's_moment_μB": 0, "highest_filled_orbital": {"eV": 1.41, "percent_on_the_guest": 72}, "lowest_empty_orbital": {"eV": 4.37, "percent_on_the_guest": 2}}, "0": {"is_settled": false, "nearest_atoms_Å": {"O": [1.99, 2.0, 2.0, 2.01]}, "largest_move_of_a_host_atom_Å": 0.16, "percent_of_the_trapped_carrier_on_the_guest": 2}}}, "HSE06": {"moments_and_shares": "Hirshfeld's and Voronoi's, in our DFT code", "by_charge": {"+3": {"is_settled": false, "nearest_atoms_Å": {"O": [1.79, 1.79, 1.93, 1.93]}, "largest_move_of_a_host_atom_Å": 0.46, "the_cell's_moment_μB": 0, "highest_filled_orbital": {"eV": -0.24, "percent_on_the_guest": 1}, "lowest_empty_orbital": {"eV": 2.22, "percent_on_the_guest": 44}}, "+2": {"is_settled": false, "nearest_atoms_Å": {"O": [1.85, 1.85, 2.21, 2.21, 2.26, 2.26]}, "largest_move_of_a_host_atom_Å": 0.31, "the_cell's_moment_μB": 1, "moment_on_the_guest_μB": 0.69, "highest_filled_orbital": {"eV": -0.05, "percent_on_the_guest": 14}, "lowest_empty_orbital": {"eV": 3.67, "percent_on_the_guest": 64}}, "+1": {"is_settled": false, "nearest_atoms_Å": {"O": [1.99, 2.0, 2.0, 2.0]}, "largest_move_of_a_host_atom_Å": 0.16, "the_cell's_moment_μB": 0, "highest_filled_orbital": {"eV": 1.17, "percent_on_the_guest": 59}, "lowest_empty_orbital": {"eV": 5.53, "percent_on_the_guest": 2}}, "0": {"is_settled": false, "nearest_atoms_Å": {"O": [1.99, 2.0, 2.01, 2.01]}, "largest_move_of_a_host_atom_Å": 0.16, "the_cell's_moment_μB": 1, "moment_on_the_guest_μB": 0.02, "highest_filled_orbital": {"eV": 4.58, "percent_on_the_guest": 2}, "lowest_empty_orbital": {"eV": 5.55, "percent_on_the_guest": 2}}}}, "DD-RSH-CAM": {"moments_and_shares": "Hirshfeld's and Voronoi's, in our DFT code", "by_charge": {"+3": {"is_settled": false, "nearest_atoms_Å": {"O": [1.85, 1.85, 2.04, 2.04, 2.04, 2.04]}, "largest_move_of_a_host_atom_Å": 0.36, "the_cell's_moment_μB": 2, "moment_on_the_guest_μB": 1.28, "highest_filled_orbital": {"eV": -0.25, "percent_on_the_guest": 0}, "lowest_empty_orbital": {"eV": 4.43, "percent_on_the_guest": 65}}, "+2": {"is_settled": false, "nearest_atoms_Å": {"O": [1.85, 1.85, 2.2, 2.2, 2.25, 2.25]}, "largest_move_of_a_host_atom_Å": 0.31, "the_cell's_moment_μB": 1, "moment_on_the_guest_μB": 0.84, "highest_filled_orbital": {"eV": -0.17, "percent_on_the_guest": 2}, "lowest_empty_orbital": {"eV": 6.62, "percent_on_the_guest": 7}}, "+1": {"is_settled": false, "nearest_atoms_Å": {"O": [2.0, 2.0, 2.0, 2.0]}, "largest_move_of_a_host_atom_Å": 0.16, "the_cell's_moment_μB": 0, "highest_filled_orbital": {"eV": 0.85, "percent_on_the_guest": 50}, "lowest_empty_orbital": {"eV": 6.71, "percent_on_the_guest": 2}}, "0": {"is_settled": false, "nearest_atoms_Å": {"O": [2.0, 2.01, 2.01, 2.01]}, "largest_move_of_a_host_atom_Å": 0.16, "the_cell's_moment_μB": 1, "moment_on_the_guest_μB": 0.03, "highest_filled_orbital": {"eV": 4.83, "percent_on_the_guest": 3}, "lowest_empty_orbital": {"eV": 6.72, "percent_on_the_guest": 1}}}}}, "structure": {"host": {"relaxed_in": "r²SCAN", "relaxed_by": "our DFT code", "cell": {"a": 6.855, "b": 6.871, "c": 3.238}, "sites": [["Hf", "2a", 0, 0, 0], ["Zr", "2c", 0.5, 0, 0.5], ["O", "4g", 0.3043, 0, 0], ["O", "4j", 0, 0.1935, 0.5]], "starting_structure": "a calculated one from the Materials Project"}, "defect_in_r²SCAN": {"supercell_vectors_Å": [[6.855, -6.871, 0.0], [-6.855, -6.871, 0.0], [0.0, 0.0, -9.715]], "the_16_nearest_atoms_from_the_guest_by_charge_Å": {"+3, not settled": [["O", 1.85, -0.38, 0.0], ["O", -1.85, 0.39, 0.0], ["O", -0.37, -1.5, 1.41], ["O", 0.37, 1.5, -1.41], ["O", -0.37, -1.5, -1.41], ["O", 0.37, 1.51, 1.41], ["Zr", -2.05, -1.87, 0.0], ["Zr", 2.05, 1.88, 0.0], ["Hf", 1.78, -1.81, 1.65], ["Hf", 1.78, -1.81, -1.66], ["Hf", -1.78, 1.82, 1.65], ["Hf", -1.78, 1.82, -1.66], ["O", 1.72, -3.05, 0.0], ["O", -1.72, 3.06, 0.0], ["O", 1.7, -0.43, 3.22], ["O", 1.7, -0.43, -3.22]], "+2": [["O", 1.82, -0.38, 0.0], ["O", -1.82, 0.38, 0.0], ["O", 0.38, 1.6, 1.47], ["O", -0.38, -1.6, -1.47], ["O", -0.39, -1.65, 1.5], ["O", 0.39, 1.65, -1.51], ["Zr", 1.98, 1.88, -0.01], ["Zr", -1.98, -1.88, 0.01], ["Hf", 1.75, -1.8, -1.65], ["Hf", 1.74, -1.81, 1.66], ["Hf", -1.75, 1.8, 1.65], ["Hf", -1.75, 1.81, -1.66], ["O", 1.72, -3.05, 0.0], ["O", -1.73, 3.05, 0.0], ["O", 1.69, -0.42, 3.22], ["O", 1.7, -0.41, -3.22]], "+1": [["O", -0.35, -1.79, -0.8], ["O", -1.78, 0.39, 0.81], ["O", 0.36, 1.79, -0.8], ["O", 1.78, -0.38, 0.8], ["Hf", 1.8, -1.83, -0.84], ["Hf", -1.79, 1.84, -0.84], ["Zr", -1.83, -1.8, 0.85], ["Zr", 1.84, 1.81, 0.84], ["O", -0.38, -1.72, 2.4], ["O", -1.72, 0.42, -2.4], ["O", 1.73, -0.41, -2.4], ["O", 0.39, 1.73, 2.4], ["Zr", -1.73, -1.71, -2.43], ["Zr", 1.73, 1.71, -2.43], ["Hf", 1.71, -1.73, 2.44], ["Hf", -1.7, 1.74, 2.44]], "0, not settled": [["O", -0.32, -1.78, -0.83], ["O", 0.34, 1.81, -0.78], ["O", 1.79, -0.37, 0.83], ["O", -1.79, 0.42, 0.82], ["Hf", 1.79, -1.82, -0.82], ["Zr", -1.84, -1.78, 0.89], ["Zr", 1.82, 1.82, 0.87], ["Hf", -1.81, 1.85, -0.81], ["O", 1.73, -0.39, -2.38], ["O", -1.74, 0.44, -2.37], ["O", -0.32, -1.67, 2.48], ["O", 0.37, 1.74, 2.43], ["Zr", -1.74, -1.69, -2.4], ["Zr", 1.71, 1.73, -2.41], ["Hf", 1.71, -1.71, 2.47], ["Hf", -1.73, 1.75, 2.46]]}}}, "notes": {"on all the methods": ["Charges from +3 to −1 were calculated, in a supercell of 72 atoms whose images lie 9.7 Å apart. There, at one mean-value k-point, away from Γ, VASP relaxed 60 defect structures with PBEsol, and then, with r²SCAN, the best at each charge that the defect held. A relaxation stops, often at its first step in the second functional, once it is predicted to gain under 4 meV more in the first or 8 meV in the second (16 after its first step), and that gain is counted. One that runs out of steps may have up to 50 meV left. The size correction (after Kumagai and Oba) uses a static permittivity of 27 to 32 by axis. Of the structures in PBEsol, 28 began from random places, at charges of +3, +2 and +1. Where PBEsol left other forms near the best there, the lowest few were relaxed in r²SCAN too. Last, seven in PBEsol began from the best structure of a nearby charge. That stage found no clearly lower state that is counted.", "Only its likeliest places and some random ones were calculated, so a lower one may have been missed.", "A guest that takes a host atom's site, and leaves that atom between the others, can count as this defect too, but the search often misses such forms. The values aren't compared with those of the two as separate defects, which may cost less.", "Only the nearest neighbours are listed, so longer bonds may be left out.", "Every value leaves out spin–orbit coupling, which in r²SCAN hardly changes the host's gap.", "The host was relaxed with its symmetry kept. On a coarser k-mesh that both codes took, VASP's gap with the supercell's PAW files differs from our DFT code's in HSE06 by −0.014 eV (−0.3%), and in DD-RSH-CAM by −0.007 eV (−0.1%).", "DD-RSH-CAM's share of exact exchange comes from the electronic permittivity in r²SCAN, and wasn't made self-consistent. Fitted to the screening in the random-phase approximation on r²SCAN's bands, its inverse range is 1.44 Å⁻¹.", "The search can still miss a lower structure. In 91 settled defects of a random sample, twelve further random starting structures at each charge that they held lowered the least energy at some Fermi level by over 0.1 eV in 11, in r²SCAN's first supercell. The median of those falls was 0.4 eV (17% of the gap), and the largest 1.9 eV. Counting unstable charges too, 27 of 424 states fell by over 0.1 eV. This record's values include no such further random structures.", "To scale any error here, 0.1 eV is 1.9% of this crystal's gap in HSE06. The tests and other runs of ours that the methods' notes cite mostly used earlier builds of the programs."], "on r²SCAN": ["Aligned by the mean electrostatic potential, HSE06's valence-band top lies 0.70 eV below r²SCAN's, and its conduction-band bottom 0.42 eV above r²SCAN's, whose gap is 4.17 eV with the supercell's settings. Unless it is said below, a deep level stays put while those edges move, so its depth changes by that edge's shift.", "With r²SCAN, VASP also relaxed the states that are stable or nearly so in a larger supercell, of 144 atoms whose images lie 13.7 Å apart, and corrected them likewise. That changed their energies by +0.05 eV at +3, +0.03 eV at +2, +0.01 eV at +1 and 0.00 eV at 0 with the electron trapped. The results include those changes, while the structures and the relaxation that follows a capture are the first cell's. Any other charge takes the change of the nearest one that was repeated without a trapped carrier. Counting from the valence-band top, the first cell alone gave (+3/+2) at 0.88 eV; (+2/+1) at 2.19 eV; (+1/0) at 4.80 eV. Not all of that is settled.", "It isn't known whether the defect can turn negative.", "At a charge of +1, it has 4 O at 1.99 Å. At a charge of +2, with one unpaired electron and 60% of the atoms' spin on one Cu, it has 6 O at 1.86 to 2.27 Å. At a charge of +3, with two unpaired electrons and 46% of the atoms' spin on one Cu, it has 6 O at 1.89 to 2.10 Å. At a charge of 0 the defect has the localised electron. 57% of its orbital is on one Zr, with 16% on another Zr nearby. The first Zr's 6 bonds to O, of 2.05 to 2.21 Å, lengthen by between 0.01 and 0.11 Å.", "At a charge of +2 the defect can capture an electron from the conduction-band bottom, which frees 3.12 eV. The atoms then move, by 7.6 amu^½ Å in mass-weighted distance, and give 1.32 eV to phonons, so the emission peaks at 1.80 eV. Of that relaxation, 0.36 eV is the correction for the cell's size, mostly for the ions' polarisation beyond it. The motion and its forces are only those within the cell. Any error in HSE06's gap passes into these energies. So this capture's relaxation probably includes a step from one well to another, which one pair of parabolas doesn't describe, and no phonon energy, Huang–Rhys factor, barrier or width is given. This isn't the light of a transition within Cu's own d or f shells, which wasn't calculated. The electron is taken from its band's edge, though by this method it first traps itself in this crystal, by 0.37 eV, which would lower the zero-phonon line by as much. In our tests of an earlier version of this method in GaN, emission peaks were 0.15 to 0.9 eV too low, or 4 to 26% of its gap.", "Where Cu has a partly filled d or f shell, its levels are less sure, since r²SCAN misplaces such a shell. The spin isn't settled, since in the first supercell, with no unpaired electrons the charge of +3 lies only about 0.05 eV higher than with two.", "An electron traps itself beside it by 0.51 eV, and in the perfect crystal by 0.37 eV, so the defect hardly binds it, and the energy and levels at a charge of 0 aren't counted.", "These numbers aren't settled, and are only for information. With the Fermi level at the valence-band top, the formation energy came out at 3.92 eV at a charge of 0 and 10.51 eV at −1. A localised carrier's energy is from an orbital of the distorted cell without it, and moves with its band edge from r²SCAN to HSE06. Counted from the valence-band top, the runs put the level (+1/0) at 4.79 eV.", "With the Fermi level less than 1.53 eV above the valence-band top its energy is below zero, so it would form until it had pushed the Fermi level back.", "HSE06 often makes so wide a gap too narrow, by a few tenths of an eV or, in the widest, by over 2 eV, so levels may lie further from one edge or both than is given, and one just inside the true gap may be missed. The edges' error also passes into the formation energies of charged states, and of those with a shallow or localised carrier.", "The chemical potentials rest on energies at 0 K in r²SCAN, by our DFT code, of the elements, the host and any competing phases, each relaxed within its symmetry and searched for lower magnetic states in small cells. Those phases were picked from lists of known and predicted crystals by earlier calculations and learned potentials' estimates, so one may have been missed. Unmeasured cells that seem to be only the host with a little of the guest weren't counted.", "No charge more positive than +3 was calculated, though it may reach one, so a level may be missing, and the formation energy too high."], "on HSE06": ["Our DFT code then relaxed the perfect cell and seven of the defect's structures in HSE06, on the same lattice. The perfect cell's atoms moved by up to 0.01 Å, which gained 0.09 eV, and the defect's structures were given the same moves beforehand. The valence-band top and the gap of 5.36 eV are HSE06's by our DFT code for the crystal's own cell, whose atoms were relaxed likewise, but on a k-mesh and with its symmetry kept. That widened the gap by 0.06 eV.", "The study in r²SCAN has these doubts. An electron traps itself beside it by 0.51 eV, and in the perfect crystal by 0.37 eV, so the defect hardly binds it, and the energy and levels at a charge of 0 aren't counted. The hybrid started only from its structures, so a level beside a charge of 0 isn't settled here either.", "At each structure's end our DFT code searched for a lower electronic state, with the net spin free. The atoms were held in that search, so it can miss a state that is lower only once they have moved. For the states that count it found none more than 0.03 eV lower.", "With r²SCAN, VASP also relaxed the states that are stable or nearly so in a larger supercell, of 144 atoms whose images lie 13.7 Å apart, and corrected them likewise. That changed their energies by +0.05 eV at +3, +0.03 eV at +2, +0.01 eV at +1 and 0.00 eV at 0. HSE06 wasn't run in that cell, and its energies at those charges are given the same changes. Any other charge takes the change of the nearest one that was repeated without a trapped carrier. Where its own electron is spread and not trapped, that state takes the change of the one without it.", "As the Fermi level rises through the gap, the defect's charge seems to go from +3 to +2, then +1, then 0. (+3/+2) lies 0.50 eV above the valence-band top and 4.85 eV below the conduction-band bottom. (+2/+1) lies 2.31 eV above the valence-band top and 3.05 eV below the conduction-band bottom. (+1/0) isn't settled, and came out 5.15 eV above the valence-band top and 0.20 eV below the conduction-band bottom. No negative state was found to be stable in the gap (but no starting structure put a second electron into the first one's distortion).", "Counting from the valence-band top, the study from r²SCAN's energies, in HSE06's gap of 5.30 eV on r²SCAN's structure, has (+3/+2) at 0.86 eV; (+2/+1) at 2.18 eV; (+1/0) at 4.79 eV. That study's energy at a charge of 0 isn't plain r²SCAN's, whose self-interaction tends to spread a carrier. The trapped electron's energy is taken from its orbital, as calculated in the same structure without that carrier. Not all of that study's levels are settled.", "At a charge of +1, it has 4 O at 2.00 Å. At a charge of +2, with one unpaired electron and 69% of the atoms' spin on one Cu, it has 6 O at 1.85 to 2.26 Å. At a charge of 0, with one unpaired electron and 54% of the atoms' spin on one Zr, it has 4 O at 2.00 Å. At a charge of +3, it has 4 O at 1.79 to 1.93 Å.", "The defect's own relaxation in HSE06 gained 0.15 eV at +3, 0.01 eV at +2, 0.01 eV at +1, 0.01 eV at 0 and 0.04 eV at −1. With self-interaction taken out, the study in r²SCAN traps an electron 0.51 eV from the conduction-band bottom, at a charge of 0. Methods can differ by half an eV or more on such a carrier, even on one structure.", "At a charge of +2 the defect can capture an electron from the conduction-band bottom, which frees 3.05 eV. The atoms then move, by 7.5 amu^½ Å in mass-weighted distance, and give 1.41 eV to phonons, so the emission peaks at 1.65 eV. Of that relaxation, 0.39 eV is the correction for the cell's size, mostly for the ions' polarisation beyond it. The motion and its forces are only those within the cell. Any error in HSE06's gap passes into these energies. So this capture's relaxation probably includes a step from one well to another, which one pair of parabolas doesn't describe, and no phonon energy, Huang–Rhys factor, barrier or width is given. This isn't the light of a transition within Cu's own d or f shells, which wasn't calculated. This hybrid's light, as it's calculated here, wasn't checked against measurement.", "Where Cu has a partly filled d or f shell, its levels are less sure, since its starting structures and spins come from semilocal functionals, and a hybrid too can misplace such a shell.", "HSE06 often makes so wide a gap too narrow, by a few tenths of an eV or, in the widest, by over 2 eV, so levels may lie further from one edge or both than is given, and one just inside the true gap may be missed."], "on DD-RSH-CAM": ["Our DFT code then relaxed the perfect cell and eight of the defect's structures in DD-RSH-CAM, on the same lattice. The perfect cell's atoms moved by up to 0.02 Å, which gained 0.13 eV, and the defect's structures were given the same moves beforehand. The valence-band top and the gap of 6.52 eV are DD-RSH-CAM's by our DFT code for the crystal's own cell, whose atoms were relaxed likewise, but on a k-mesh and with its symmetry kept. That widened the gap by 0.09 eV. DD-RSH-CAM's share of exact exchange falls from 100% at short range to 22% at long range, which is the inverse of the crystal's electronic permittivity, and is half way between at 0.3 Å. Where a band edge is made of d levels whose shell isn't full, DD-RSH-CAM's gap can be far too wide: by 1 to 3 eV in the monoxides from MnO to NiO (Liu et al., 2020, J. Phys.: Condens. Matter 32, 015502). In our tests it is 0.7 eV too wide in TiO₂, whose shell is empty, and in LiCoO₂, whose cobalt has no moment, it is 6.5 eV where HSE06 gives 4.2.", "The study in r²SCAN has these doubts. An electron traps itself beside it by 0.51 eV, and in the perfect crystal by 0.37 eV, so the defect hardly binds it, and the energy and levels at a charge of 0 aren't counted. The hybrid started only from its structures and what those became in the other hybrid, so a level beside a charge of 0 isn't settled here either.", "At each structure's end our DFT code searched for a lower electronic state, with the net spin free. The atoms were held in that search, so it can miss a state that is lower only once they have moved. For the states that count it found none more than 0.03 eV lower.", "At a charge of +3 the defect was also relaxed from the structure and spin that it has in HSE06, which gave no clearly lower state that it holds tightly.", "With r²SCAN, VASP also relaxed the states that are stable or nearly so in a larger supercell, of 144 atoms whose images lie 13.7 Å apart, and corrected them likewise. That changed their energies by +0.05 eV at +3, +0.03 eV at +2, +0.01 eV at +1 and 0.00 eV at 0. DD-RSH-CAM wasn't run in that cell, and its energies at those charges are given the same changes. Any other charge takes the change of the nearest one that was repeated without a trapped carrier. Where its own electron is spread and not trapped, that state takes the change of the one without it.", "As the Fermi level rises through the gap, the defect's charge seems to go from +3 to +2, then +1, then 0. (+3/+2) lies 0.87 eV above the valence-band top and 5.65 eV below the conduction-band bottom. (+2/+1) lies 4.01 eV above the valence-band top and 2.51 eV below the conduction-band bottom. (+1/0) isn't settled, and came out 5.92 eV above the valence-band top and 0.60 eV below the conduction-band bottom. No negative state was found to be stable in the gap (but no starting structure put a second electron into the first one's distortion).", "Counting from the valence-band top, the study from r²SCAN's energies, in HSE06's gap of 5.3 eV, has (+3/+2) at 0.86 eV; (+2/+1) at 2.18 eV; (+1/0) at 4.79 eV. That puts (+3/+2) 4.44 eV, (+2/+1) 3.12 eV and (+1/0) 0.51 eV below HSE06's conduction-band bottom. That study's energy at a charge of 0 isn't plain r²SCAN's, whose self-interaction tends to spread a carrier. The trapped electron's energy is taken from its orbital, as calculated in the same structure without that carrier. Not all of that study's levels are settled.", "At a charge of +1, it has 4 O at 2.00 Å. At a charge of +2, with one unpaired electron and 82% of the atoms' spin on one Cu, it has 6 O at 1.85 to 2.25 Å. At a charge of 0, with one unpaired electron and 61% of the atoms' spin on one Zr, it has 4 O at 2.01 Å. At a charge of +3, with two unpaired electrons and 62% of the atoms' spin on one Cu, it has 6 O at 1.85 to 2.04 Å.", "The defect's own relaxation in DD-RSH-CAM gained 0.13 eV at +3, 0.03 eV at +2, 0.01 eV at +1, 0.04 eV at 0 and 0.07 eV at −1. With self-interaction taken out, the study in r²SCAN traps an electron 0.51 eV from the conduction-band bottom, at a charge of 0. Methods can differ by half an eV or more on such a carrier, even on one structure.", "At a charge of +1 the defect can capture a hole from the valence-band top, which frees 4.01 eV. The atoms then move, by 7.5 amu^½ Å in mass-weighted distance, and give 1.57 eV to phonons, so the emission peaks at 2.44 eV. Of that relaxation, 0.38 eV is the correction for the cell's size, mostly for the ions' polarisation beyond it. The motion and its forces are only those within the cell. By the forces that set off that motion, the phonons' mean energy is 58 meV. That makes the band 0.71 eV wide at half its height in the cold, and 0.79 eV at 300 K. The two states' parabolas cross 0.94 eV up, which is the classical barrier to capture without light. Any error in DD-RSH-CAM's gap passes into these energies. Stiff modes rule the phonons' mean energy, and far softer ones the atoms' motion, so that Huang–Rhys factor can't be trusted. This isn't the light of a transition within Cu's own d or f shells, which wasn't calculated. This hybrid's light, as it's calculated here, wasn't checked against measurement.", "Where Cu has a partly filled d or f shell, its levels are less sure, since its starting structures and spins come from semilocal functionals, and a hybrid too can misplace such a shell.", "No charge more positive than +3 was calculated, though it may reach one, so a level may be missing, and the formation energy too high."]}, "run_times": ["HSE06 single point, with a search for lower states, in our DFT code, 2 runs (72 to 73 atoms): 169 to 493 s each on 8 vCPUs (AMD EPYC).", "HSE06 relaxation, with a search for lower states, in our DFT code, 9 runs (72 to 73 atoms): 308 to 2,446 s each on 8 vCPUs (AMD EPYC, Intel Xeon).", "HSE06 band edges of the host in our DFT code (6 atoms): 9 s on 16 vCPUs (AMD EPYC).", "HSE06 relaxation of the host's own cell in our DFT code (6 atoms): 38 s on 8 vCPUs (Intel Xeon).", "HSE06 band edges of the host in our DFT code (6 atoms): 15 s on 8 vCPUs (AMD EPYC).", "DD-RSH-CAM single point, with a search for lower states, in our DFT code, 2 runs (72 to 73 atoms): 762 to 1,476 s each on 8 vCPUs (AMD EPYC).", "DD-RSH-CAM relaxation, with a search for lower states, in our DFT code, 9 runs (72 to 73 atoms): 475 to 6,620 s each on 8 vCPUs (AMD EPYC, Intel Xeon).", "DD-RSH-CAM band edges of the host in our DFT code (6 atoms): 15 s on 16 vCPUs (AMD EPYC).", "DD-RSH-CAM relaxation of the host's own cell in our DFT code (6 atoms): 37 s on 8 vCPUs (AMD EPYC).", "DD-RSH-CAM band edges of the host in our DFT code (6 atoms): 45 s on 8 vCPUs (Intel Xeon).", "HSE06 single point of a reference in our DFT code (1 atoms): 38 s on 8 vCPUs (AMD EPYC).", "r²SCAN single point, with a search for lower states, in our DFT code, 5 runs (72 to 73 atoms): 51 to 226 s each on 8 vCPUs (AMD EPYC, Intel Xeon).", "r²SCAN single point of a reference in our DFT code (1 atoms): 4 s on 8 vCPUs (AMD EPYC).", "G₀W₀ of the host in our DFT code (6 atoms): 7 s on 16 vCPUs (AMD EPYC).", "G₀W₀ of a doped supercell in our DFT code (73 atoms): 70 s on 16 vCPUs (AMD EPYC)."]}